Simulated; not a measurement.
{"formula": "IrPt3Sn4", "space_group": "P2/m", "property": "optical response and colour of a metal", "method": {"name": "r²SCAN", "program": "dft", "known_error": "In our tests on 21 metals, its reflectance near 633 nm missed the measured one by 4 percentage points in the median, but by 19 to 28 in copper, TiN and AuAl₂, and in an earlier test by 38 in VN."}, "notes": ["The spectrum is that of independent particles, without local fields or spin–orbit coupling. The free electrons' damping isn't calculated, but taken as 0.1 eV. The transitions between bands are smeared by 0.1 eV, and their lifetimes, which would smooth peaks and dips, are left out.", "A reflectance is a flat surface's at normal incidence, and the colour is that of its mirror reflection in daylight. They and ε are means over polarisations. The film is free-standing and has that mean ε, and the sunlight is AM1.5G. The sphere is far smaller than the wavelength, and a value for a range is a mean over photon energy.", "The lowest plasmon is taken as the first energy at which ε₁ rises through zero with an ε₂ under 2, or under 5 if that zero is sharp. The strongest peak of energy loss can lie far higher. Over 8 eV ε₁ often grazes zero, so the plasmon can be many eV wide, and another zero could have counted. Its energy hasn't been tested against measurement."], "values": {"unscreened_plasma_energy_of_free_electrons_eV": 6.57, "least_unscreened_plasma_energy_over_polarisations_eV": 5.27, "polarisation_of_plasmon_and_onset": "in the direction in which the crystal conducts best", "lowest_plasmon_eV": 15.09, "interband_onset_eV": null, "reflectance_percent": {"450 nm": 51, "550 nm": 53, "633 nm": 57, "650 nm": 57}, "permittivity_at_633_nm": {"ε1": -8.1, "ε2": 12}, "interband_ε2": {"0.5 eV": 33, "0.75 eV": 14, "1 eV": 12, "1.25 eV": 18, "1.5 eV": 22, "2 eV": 10, "3 eV": 10, "5 eV": 10}, "plasmonic_quality_−ε1/ε2_at_633_nm": 0.7, "colour_CIELAB": {"L*": 78, "a*": 2, "b*": 2, "C*": 3}, "sunlight_absorbed_by_an_opaque_piece_percent": 36, "daylight_through_a_10_nm_film_percent": 37, "width_of_hyperbolic_range_eV": 0.07, "absorption_of_a_small_sphere_in_water_um2_per_um3": {"400 to 700 nm": 17, "700 to 1350 nm": 7.4}, "mean_interband_ε2_from_800_to_2500_nm": 17}, "structure": {"cell": {"a": 5.518, "b": 4.09, "c": 7.115, "beta": 90.07}, "sites": [["Ir", "1a", 0, 0, 0], ["Pt", "1d", 0.5, 0, 0], ["Pt", "1f", 0, 0.5, 0.5], ["Pt", "1h", 0.5, 0.5, 0.5], ["Sn", "2m", 0.2475, 0, 0.3287], ["Sn", "2n", 0.2428, 0.5, 0.8369]], "relaxed_in": "r²SCAN", "starting_structure": "a guess, made by putting other elements into another crystal's structure, and relaxing or resizing it with learned potentials"}, "ground_state": {"method": "r²SCAN", "program": "dft", "energy_above_hull_meV_per_atom": 0, "magnetic_order": "none"}, "notes_on_the_results": {"notes": ["The free electrons' plasma energy is 6.57 eV (7.3 along b, 6.9 along c and 5.3 along a). The plasmon is given for light polarised in the direction in which the crystal conducts best. With the transitions between bands, the lowest plasmon lies at 15.09 eV, where that polarisation's ε₁ rises through zero and ε₂, with the free electrons' part, is 1.3.", "Up to 8 eV, the mean ε₂ of the transitions between bands has local peaks of 22 at 1.4 eV and 10 at 4.9 eV. For light polarised in the direction in which the crystal conducts best, the ε₂ of the transitions between bands is already over 1 at 0.3 eV, the lowest energy that is looked at, so no onset is given. A clear window, in which it stays under 1 just above the plasmon, is looked for only where the plasmon lies under 5 eV.", "At 633 nm, by axis, ε is −16 + 15i along b, −14 + 14i along c and 4.9 + 5.5i along a. Depending on the polarisation, the reflectance runs from 26 to 74%, a contrast of 48 points.", "The absorption of a small sphere of it in water has no strong, clear peak between 0.5 and 5 eV, but rises to 53 μm² per μm³ by 5 eV. The sphere's plasmon needs ε₁ near −3.5 and a small ε₂.", "From 2.01 eV to 2.08 eV the crystal is hyperbolic: ε₁ is negative for one polarisation and positive for another, and in both larger in size than ε₂. The loss matters least at 2.03 eV, where ε is −14 + 13i along b and 6.0 + 5.7i along a. Its lower end is set by the positive ε₁, and just beyond it ε is 5.6 + 5.6i along a. Its upper end is set by the negative ε₁, and just beyond it ε is −12 + 12i along b."]}, "run_times": {"this_property": ["r²SCAN single point with independent-particle optics (8 atoms, 378 k-points, 189-point k-mesh for the optics, 133 bands, k·p interpolation between the k-points): 2.5 min on 4 vCPUs (AMD EPYC)."]}}